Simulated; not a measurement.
{"material": "amorphous SiO₂/largely crystalline HfO₂ with an oxide layer of 50% Ta and 50% Tl", "family": "dipole layers between amorphous silica and largely crystalline hafnia", "design": {"dopant": "Tl", "codopant": "Ta", "share": 50}, "added_cations_1e14_per_cm2": {"Ta": 3.63, "Tl": 3.63}, "method": "Learned potentials made this structure. NEP89 quenched the two films, and PET-MAD relaxed them, and then, with every mass set to 25 u, melted the middle of the stack at 5000 K, held it at 3200 K for 4.5 ps, cooled it to 1400 K in 9 ps and then to 100 K, and relaxed it. r²SCAN at 500 eV (PAW, Γ point, dipole correction) then relaxed it for up to 12 steps, towards 0.12 eV/Å. Atoms tagged 0 stayed where the potentials put them, and those tagged 2 moved as one body. The undoped stacks' and crystalline oxides' values were calculated beforehand in the DFT code, with the same PAW files. A threshold shift is the vacuum step of a blank, which is the same stack with a layer of HfO₂, less this stack's.", "check_against_measurements": "This method missed its check: for six elements, differences between mean shifts were 0.32 V off, where 0.25 was allowed and predicting no change gives 0.44. That supports a large change's direction, and not its size. The other quantities are unchecked. No measured shift was compared for Tl.", "limits": "There is no silicon channel, gate metal or fixed charge, and the layer was put at the interface by hand. The potentials have no explicit long-range electrostatics. PET-MAD's energies favour large dipoles more than r²SCAN's do, so it probably exaggerates differences between layers. The slab's free faces can set its gap. The melt's height is fixed by an assumed volume for each oxide, which the added thickness mostly repeats.", "note": "This is one small glass. Its step scatters from glass to glass by 0.6 to 1.2 V, depending on the layer, so only the mean of many is a prediction. A state's shares are as the DFT code divides it among the atoms, and another division would give other shares.", "zero_of_the_shifts": "The blank only adds HfO₂ to HfO₂, which should shift nothing, yet its vacuum step lies 0.26 ± 0.05 V from that of the stack with no layer, for an unknown cause. So the zero of these shifts is unsure by about that much, and those from the blank were mostly more negative than the measured ones.", "threshold_shift_of_all_cells_V": {"mean": -0.627, "standard_error": 0.073, "cells": 128, "mean_from_the_stack_with_no_layer": -0.362}, "r2SCAN": {"vacuum_step_hafnia_less_silica_eV": -1.282, "slab_gap_eV": 2.955, "highest_filled_state_shares": {"O": 0.93, "Si": 0.06, "Hf": 0.0, "Ta": 0.0, "Tl": 0.01}, "lowest_empty_state_shares": {"O": 0.35, "Si": 0.0, "Hf": 0.09, "Ta": 0.45, "Tl": 0.11}, "threshold_shift_V": -0.54, "largest_force_left_eV_per_angstrom": 0.064, "dopants": {"Ta": {"effective_coordination_number": 5.2, "oxygen_bond_angstrom": 1.957, "share_of_its_oxygens_on_Si": 0.11, "share_of_its_oxygens_on_Hf": 0.72}, "Tl": {"effective_coordination_number": 4.07, "oxygen_bond_angstrom": 2.738, "share_of_its_oxygens_on_Si": 0.47, "share_of_its_oxygens_on_Hf": 0.47}}, "Si_O_Si_bridges": 46, "oxygens_on_one_Si": 5, "O_O_bonds": 0}, "structure_from_the_learned_potentials": {"cell_angstrom": [10.5, 10.5, 29.0], "elements": "O O Si O O O O O O Si Si Si Si O O Si O Si O O O Si Si O O Si O O Si O O O O Si O Si Si O O Si O O O O O O O O Si O O O Si O O O O Si Si Si Si O Si Si O O O O O Si O O Hf O O Hf O Hf Hf O O O Hf Hf O O Hf O Hf O Hf O O O Hf O Hf O O O O O Hf O O O O O O O O O O O O O O O O Hf O O Hf Hf O O O Hf O O Hf Hf O O O Hf O O Hf Hf O Hf Hf Hf Ta O O O Tl Ta O Tl O O O O O O O Tl Tl Ta Ta O", "tags": "11001001010010001110111011101010100111100110100101100101011000010011101021212121212121112222221211111221222211121111211111121122221122221221212211111111111111111111", "positions_angstrom": [[10.316, 2.368, 12.753], [4.472, 8.424, 9.73], [0.344, 5.976, 6.009], [9.718, 9.804, 5.197], [0.983, 3.84, 14.676], [4.152, 6.838, 7.696], [7.251, 0.693, 5.082], [9.203, 4.198, 11.302], [0.529, 8.757, 7.316], [7.687, 0.558, 10.875], [0.458, 9.596, 8.688], [3.5, 6.407, 6.269], [5.461, 5.566, 11.496], [6.832, 5.11, 6.559], [0.654, 3.058, 7.74], [5.507, 4.121, 6.427], [6.989, 10.457, 9.559], [9.819, 9.094, 11.374], [7.493, 5.024, 8.904], [6.113, 8.684, 7.701], [0.589, 2.602, 10.229], [6.09, 4.162, 9.224], [8.106, 4.739, 12.386], [4.323, 5.068, 5.812], [7.059, 5.796, 11.706], [2.071, 9.885, 11.12], [2.817, 2.297, 8.971], [5.189, 3.599, 7.935], [1.283, 2.054, 8.831], [5.562, 2.706, 5.555], [5.028, 4.24, 12.269], [8.28, 10.356, 7.285], [6.765, 1.113, 12.096], [6.818, 10.139, 7.968], [4.544, 0.043, 5.165], [1.196, 2.814, 13.492], [3.119, 1.868, 12.475], [5.667, 9.122, 11.966], [9.793, 9.048, 9.728], [5.759, 1.071, 5.719], [3.595, 9.379, 7.316], [4.546, 6.803, 11.93], [6.253, 2.997, 10.387], [9.48, 6.137, 6.938], [2.295, 3.297, 12.322], [8.721, 3.647, 7.289], [3.735, 7.748, 5.307], [1.812, 9.366, 9.609], [0.486, 8.895, 5.682], [8.822, 1.634, 10.567], [0.6, 9.988, 11.816], [1.92, 6.02, 6.486], [4.563, 8.34, 8.12], [7.278, 3.422, 12.898], [1.916, 9.595, 5.237], [5.173, 5.327, 9.909], [0.292, 7.362, 5.112], [4.45, 8.309, 11.346], [5.96, 2.805, 12.064], [8.717, 0.44, 5.813], [3.476, 9.358, 5.687], [0.119, 4.393, 5.53], [10.071, 3.192, 6.524], [9.848, 2.708, 11.216], [9.642, 1.796, 5.812], [0.574, 0.648, 8.312], [2.994, 8.798, 11.883], [2.819, 0.793, 11.31], [4.687, 1.942, 12.738], [8.234, 5.179, 7.426], [9.921, 7.742, 12.27], [5.866, 0.78, 7.315], [6.597, 5.914, 22.392], [6.45, 7.425, 16.579], [4.848, 7.028, 22.101], [5.499, 9.19, 16.53], [6.595, 4.541, 23.864], [4.647, 4.377, 19.747], [1.349, 3.251, 23.492], [4.892, 5.566, 18.161], [3.098, 4.542, 23.863], [3.874, 8.121, 16.687], [8.348, 8.501, 23.488], [0.959, 5.009, 16.269], [1.35, 9.756, 21.905], [10.192, 1.274, 16.42], [8.457, 4.443, 19.743], [0.526, 3.64, 17.76], [3.096, 5.914, 22.389], [3.097, 9.791, 23.864], [10.098, 0.668, 22.388], [10.098, 4.544, 23.864], [3.098, 2.101, 23.918], [6.598, 7.351, 23.917], [1.328, 9.968, 19.798], [1.349, 4.505, 21.908], [9.81, 7.202, 18.661], [10.199, 3.191, 20.038], [2.74, 5.696, 16.459], [3.221, 0.354, 20.255], [5.124, 9.777, 14.651], [8.346, 4.506, 21.909], [8.348, 3.25, 23.491], [9.452, 8.63, 17.304], [10.098, 2.102, 23.916], [3.097, 7.35, 23.914], [4.848, 1.779, 22.101], [10.098, 7.354, 23.916], [8.826, 5.56, 13.569], [1.064, 6.13, 18.264], [2.213, 8.571, 18.823], [8.346, 9.755, 21.904], [6.616, 0.29, 20.341], [9.996, 0.655, 20.163], [4.79, 7.811, 19.38], [7.991, 7.754, 19.648], [8.347, 7.03, 22.1], [3.017, 5.708, 20.145], [6.571, 5.281, 20.163], [4.964, 9.777, 19.705], [10.03, 5.742, 20.271], [5.094, 2.637, 18.876], [8.297, 9.753, 19.706], [6.597, 0.665, 22.391], [10.228, 8.693, 19.909], [4.406, 0.122, 17.869], [10.097, 9.794, 23.857], [1.349, 8.501, 23.488], [4.847, 9.752, 21.907], [1.349, 1.782, 22.101], [6.52, 6.97, 18.495], [1.225, 4.522, 19.668], [4.849, 4.503, 21.906], [6.598, 2.101, 23.917], [6.598, 9.792, 23.863], [4.848, 8.498, 23.49], [8.401, 9.824, 11.761], [8.347, 1.782, 22.1], [3.097, 0.665, 22.392], [6.669, 9.822, 13.487], [1.347, 7.031, 22.099], [3.166, 6.942, 18.141], [10.097, 5.916, 22.392], [4.849, 3.25, 23.49], [9.217, 10.179, 16.216], [10.336, 6.52, 15.499], [2.798, 3.252, 19.537], [7.619, 8.094, 14.0], [4.9, 5.582, 15.244], [3.372, 1.778, 18.282], [8.326, 2.942, 18.424], [2.527, 4.642, 9.673], [6.564, 9.274, 18.348], [1.417, 1.069, 18.475], [8.368, 5.756, 18.192], [3.28, 2.472, 16.684], [9.95, 9.184, 14.742], [2.171, 1.482, 13.803], [7.494, 10.432, 15.498], [2.277, 9.653, 15.017], [6.48, 2.557, 16.696], [10.004, 1.934, 18.444], [9.333, 7.366, 14.072], [8.693, 0.444, 18.092]]}, "structure_after_r2SCAN": {"cell_angstrom": [10.5, 10.5, 29.0], "elements": "O O Si O O O O O O Si Si Si Si O O Si O Si O O O Si Si O O Si O O Si O O O O Si O Si Si O O Si O O O O O O O O Si O O O Si O O O O Si Si Si Si O Si Si O O O O O Si O O Hf O O Hf O Hf Hf O O O Hf Hf O O Hf O Hf O Hf O O O Hf O Hf O O O O O Hf O O O O O O O O O O O O O O O O Hf O O Hf Hf O O O Hf O O Hf Hf O O O Hf O O Hf Hf O Hf Hf Hf Ta O O O Tl Ta O Tl O O O O O O O Tl Tl Ta Ta O", "tags": "11001001010010001110111011101010100111100110100101100101011000010011101021212121212121112222221211111221222211121111211111121122221122221221212211111111111111111111", "positions_angstrom": [[10.26, 2.335, 12.712], [4.407, 8.41, 9.711], [0.344, 5.976, 6.009], [9.718, 9.804, 5.197], [0.845, 3.924, 14.564], [4.152, 6.838, 7.696], [7.251, 0.693, 5.082], [9.15, 4.209, 11.31], [0.529, 8.757, 7.316], [7.645, 0.592, 10.844], [0.458, 9.596, 8.688], [3.5, 6.407, 6.269], [5.404, 5.57, 11.461], [6.832, 5.11, 6.559], [0.654, 3.058, 7.74], [5.507, 4.121, 6.427], [6.959, 10.456, 9.548], [9.758, 9.117, 11.34], [7.49, 5.034, 8.902], [6.113, 8.684, 7.701], [0.544, 2.617, 10.212], [6.077, 4.185, 9.212], [8.034, 4.74, 12.38], [4.323, 5.068, 5.812], [6.995, 5.789, 11.682], [2.03, 9.882, 11.12], [2.802, 2.282, 9.007], [5.189, 3.599, 7.935], [1.27, 2.054, 8.836], [5.562, 2.706, 5.555], [4.951, 4.241, 12.216], [8.28, 10.356, 7.285], [6.693, 1.144, 12.041], [6.818, 10.139, 7.968], [4.544, 0.043, 5.165], [1.121, 2.821, 13.466], [3.064, 1.867, 12.507], [5.602, 9.144, 11.868], [9.768, 9.06, 9.7], [5.759, 1.071, 5.719], [3.595, 9.379, 7.316], [4.492, 6.799, 11.92], [6.217, 3.02, 10.373], [9.48, 6.137, 6.938], [2.241, 3.287, 12.308], [8.721, 3.647, 7.289], [3.735, 7.748, 5.307], [1.799, 9.364, 9.611], [0.486, 8.895, 5.682], [8.764, 1.672, 10.521], [0.553, 9.982, 11.8], [1.92, 6.02, 6.486], [4.563, 8.34, 8.12], [7.2, 3.432, 12.896], [1.916, 9.595, 5.237], [5.146, 5.353, 9.871], [0.292, 7.362, 5.112], [4.388, 8.295, 11.316], [5.893, 2.818, 12.04], [8.717, 0.44, 5.813], [3.476, 9.358, 5.687], [0.119, 4.393, 5.53], [10.071, 3.192, 6.524], [9.799, 2.723, 11.191], [9.642, 1.796, 5.812], [0.574, 0.648, 8.312], [2.928, 8.764, 11.87], [2.79, 0.774, 11.349], [4.636, 1.96, 12.765], [8.234, 5.179, 7.426], [9.809, 7.746, 12.206], [5.866, 0.78, 7.315], [6.347, 6.075, 22.192], [6.188, 7.593, 16.416], [4.598, 7.189, 21.902], [5.24, 9.36, 16.372], [6.346, 4.702, 23.665], [4.412, 4.55, 19.556], [1.1, 3.412, 23.293], [4.654, 5.741, 17.975], [2.849, 4.703, 23.663], [3.606, 8.315, 16.522], [8.098, 8.662, 23.288], [0.778, 5.137, 16.116], [1.101, 9.917, 21.706], [9.948, 1.451, 16.238], [8.211, 4.62, 19.539], [0.3, 3.792, 17.597], [2.847, 6.075, 22.19], [2.848, 9.952, 23.664], [9.848, 0.829, 22.188], [9.848, 4.705, 23.665], [2.848, 2.262, 23.719], [6.348, 7.512, 23.717], [1.08, 10.138, 19.592], [1.1, 4.666, 21.709], [9.601, 7.366, 18.478], [9.948, 3.352, 19.855], [2.534, 5.878, 16.273], [2.971, 0.512, 20.06], [4.908, 9.821, 14.46], [8.096, 4.667, 21.71], [8.098, 3.411, 23.292], [9.238, 8.814, 17.141], [9.848, 2.263, 23.717], [2.847, 7.511, 23.715], [4.598, 1.94, 21.902], [9.848, 7.514, 23.716], [8.719, 5.583, 13.566], [0.85, 6.266, 18.094], [1.913, 8.725, 18.606], [8.096, 9.916, 21.704], [6.372, 0.472, 20.143], [9.748, 0.828, 19.96], [4.529, 8.0, 19.2], [7.772, 7.917, 19.46], [8.098, 7.191, 21.901], [2.777, 5.872, 19.956], [6.329, 5.467, 19.973], [4.723, 9.961, 19.526], [9.787, 5.905, 20.074], [4.86, 2.817, 18.686], [8.052, 9.912, 19.514], [6.348, 0.826, 22.192], [9.977, 8.868, 19.732], [4.175, 0.314, 17.678], [9.847, 9.955, 23.658], [1.099, 8.662, 23.289], [4.598, 9.913, 21.708], [1.1, 1.943, 21.902], [6.28, 7.146, 18.326], [0.986, 4.668, 19.491], [4.599, 4.664, 21.707], [6.349, 2.262, 23.718], [6.349, 9.953, 23.664], [4.598, 8.659, 23.291], [8.359, 9.875, 11.73], [8.098, 1.942, 21.901], [2.848, 0.826, 22.193], [6.526, 9.89, 13.406], [1.098, 7.192, 21.9], [2.914, 7.106, 17.965], [9.847, 6.077, 22.193], [4.599, 3.41, 23.29], [8.997, 10.342, 16.041], [10.151, 6.68, 15.444], [2.568, 3.417, 19.355], [7.418, 8.118, 13.898], [4.728, 5.717, 15.11], [3.131, 1.966, 18.074], [8.095, 3.135, 18.207], [2.487, 4.635, 9.684], [6.322, 9.43, 18.188], [1.182, 1.249, 18.288], [8.135, 5.939, 18.002], [3.042, 2.725, 16.508], [9.689, 9.316, 14.572], [2.094, 1.5, 13.825], [7.246, 10.548, 15.362], [2.074, 9.392, 14.678], [6.268, 2.728, 16.498], [9.753, 2.094, 18.26], [9.136, 7.436, 13.986], [8.437, 0.619, 17.9]]}, "run_times": ["melt and quench of 2 cells with the learned potential PET-MAD, 64 runs (164 atoms): 2,117 to 5,622 s each on 4 vCPUs (AMD EPYC, Intel Xeon).", "r²SCAN relaxation, 128 runs (164 atoms): 115 to 777 s each on 16 vCPUs (AMD EPYC, Intel Xeon).", "HSE06 single point, 4 runs (164 atoms): 643 to 810 s each on 16 vCPUs (AMD EPYC)."]}